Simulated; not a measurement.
{"formula": "RbSrCrCl6", "space_group": "P-31c", "property": "magnetic ground state among collinear orders", "method": {"name": "r²SCAN+U+rVV10 (U = 1 eV on Cr)", "program": "dft", "known_error": "On oxides and halides with a U in our tests, it told rightly whether a magnet has a net moment or is an antiferromagnet in 158 of 184, missed measured ordered moments by 0.3 μB on average, and gave an order to 10 of 11 that really have none. Its competing phases and elements may have used any of our builds. Put on one zero, their energies agreed within 0.13 meV per atom in nine of ten, but about one magnetic run in fifty ended in another state."}, "notes": ["The moments are spins alone, and a site's is that within a sphere whose radius is about 0.4 of its atom's shortest bond.", "In our tests on five chlorides and bromides, the gap in r²SCAN with a U was up to 1.5 eV too narrow."], "caution": "Some of these results are doubtful; see the notes after them.", "structure": {"cell": {"a": 7.003, "c": 13.007}, "sites": [["Rb", "2b", 0, 0, 0], ["Sr", "2c", "1/3", "2/3", 0.25], ["Cr", "2d", "2/3", "1/3", 0.25], ["Cl", "12i", 0.0547, 0.398, 0.643]], "relaxed_in": "r²SCAN+U+rVV10 (U = 1 eV on Cr)", "starting_structure": "a calculated one from the Alexandria database"}, "values": {"magnetic_order": "ferromagnetic", "kind_of_order_is_decided_in_this_method": false, "net_moment_μB_per_formula_unit": 3.0, "magnetisation_T": 0.13, "site_moments_μB": {"Cr": 2.75}, "list_of_orders": [{"order": "parallel spins", "energy_meV_per_magnetic_atom": 0}, {"order": "spins opposed in 2/3 of the Cr–Cr pairs at 7.00 Å and 1/3 at 7.66 Å", "energy_meV_per_magnetic_atom": 0.1}, {"order": "spins opposed in none of the Cr–Cr pairs at 7.00 Å and half at 7.66 Å", "energy_meV_per_magnetic_atom": 0.1}, {"order": "spins opposed in 2/3 of the Cr–Cr pairs at 7.00 Å and half at 7.66 Å", "energy_meV_per_magnetic_atom": 0.1}]}, "ground_state": {"method": "r²SCAN+U+rVV10", "program": "dft", "energy_above_hull_meV_per_atom": 76}, "notes_on_the_results": {"notes": ["By their coarse meshes of k-points, the list's energies can be several meV off.", "The magnetic order is undecided, since the lowest states are too close to rank with confidence. One of them has opposed spins and no net moment, and the values are for another. The spins lie 7.0 Å or more apart and hardly couple, so they would be paramagnetic at all but the lowest temperatures.", "This is the lowest state found from seven collinear starts. The list's distances and energies, per Cr, are from rougher runs with fewer k-points, on the structure relaxed from parallel spins. The gap depends on the order: in r²SCAN+U+rVV10 and on the same k-points, another state, with opposed spins and no net moment, has a gap that is 0.05 eV wider. The list leaves out further states, from +0.1 up."]}}